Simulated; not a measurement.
{"material": "amorphous Al₄₅Y₂₄Si₁₉Hf₁₂ oxide", "nominal_atomic_percent": {"Al": 16.95, "Hf": 4.52, "O": 62.34, "Si": 7.16, "Y": 9.04}, "how_its_cells_were_made": "The learned potential PET-MAD-S 1.6 cooled 6 melts of about 100 atoms (starting temperature 3500 to 3900 K) at 76 to 86 K/ps, with its pressure corrected to DFT's, to 45% of their starting temperature, and then to 300 K in a few ps. VASP, in r²SCAN+rVV10 without spin, then relaxed each glass's atoms and volume at 0 K. Springs kept the hot anions from pairing. So fast a quench leaves more disorder than a real glass has, and the composition may really crystallise or unmix.", "cell": "Number 4 of 6. One cell's values scatter about the glass's.", "atoms_in_the_cell": {"Al": 17, "Hf": 4, "O": 63, "Si": 8, "Y": 9}, "structure": {"method": "A learned potential's quench, last relaxed in r²SCAN+rVV10 by our DFT code.", "cubic_cell_side_angstrom": 10.68, "positions_angstrom": {"Al": [[10.11, 2.49, 6.51], [3.14, 5.87, 5.59], [2.86, 8.61, 9.15], [2.89, 4.32, 0.31], [7.0, 3.09, 6.34], [9.41, 1.48, 0.37], [5.17, 9.97, 7.74], [9.56, 5.34, 6.97], [7.74, 9.33, 8.01], [6.19, 5.02, 4.13], [0.36, 5.91, 4.08], [2.9, 8.96, 2.26], [2.74, 6.04, 8.27], [8.52, 6.78, 4.18], [1.62, 3.07, 4.57], [5.9, 9.87, 2.14], [7.42, 8.07, 0.2]], "Hf": [[0.42, 3.38, 1.85], [0.6, 7.88, 7.25], [0.73, 3.23, 9.05], [7.64, 4.18, 9.3]], "O": [[7.92, 4.72, 7.29], [8.59, 2.63, 5.69], [9.66, 4.77, 1.54], [3.12, 9.19, 4.04], [3.47, 1.3, 4.88], [4.52, 1.07, 7.28], [2.29, 1.88, 8.63], [1.57, 7.2, 9.12], [10.58, 9.43, 8.56], [9.55, 4.3, 9.43], [1.78, 9.82, 10.13], [7.17, 4.23, 0.67], [6.3, 0.92, 2.36], [5.74, 4.17, 5.79], [1.82, 6.39, 6.71], [3.14, 7.28, 1.89], [8.19, 8.66, 9.48], [0.86, 1.8, 5.68], [3.39, 2.69, 0.73], [9.86, 10.5, 0.31], [8.31, 6.53, 0.4], [1.11, 4.49, 0.09], [0.26, 9.32, 5.72], [6.25, 1.55, 5.43], [2.13, 6.29, 4.1], [0.31, 2.18, 0.06], [7.49, 9.21, 1.54], [9.35, 2.12, 2.01], [0.36, 4.16, 3.88], [7.1, 6.26, 5.11], [9.87, 6.67, 8.07], [8.6, 9.94, 6.62], [4.04, 5.47, 7.16], [5.77, 7.54, 0.32], [5.65, 8.87, 3.57], [6.21, 5.68, 9.14], [2.32, 9.04, 7.48], [0.07, 4.04, 7.11], [1.26, 9.65, 2.35], [4.15, 10.0, 1.49], [5.48, 1.62, 10.26], [10.6, 8.18, 0.41], [2.41, 4.72, 2.07], [4.89, 9.9, 5.84], [7.56, 5.88, 2.85], [8.05, 1.97, 9.98], [10.3, 1.69, 8.07], [2.59, 4.39, 8.93], [4.54, 5.47, 3.49], [3.96, 7.08, 9.19], [6.73, 0.11, 8.4], [6.56, 2.74, 8.13], [9.85, 6.17, 5.42], [4.18, 9.8, 9.16], [2.74, 4.04, 5.48], [8.62, 8.54, 4.37], [4.35, 7.31, 5.47], [10.07, 6.96, 3.06], [6.24, 8.51, 7.52], [4.43, 5.16, 0.29], [1.53, 2.1, 3.06], [9.62, 0.11, 4.1], [6.64, 3.5, 3.32]], "Si": [[3.16, 5.95, 2.8], [9.37, 9.66, 5.26], [0.14, 9.48, 10.17], [6.68, 1.48, 9.22], [4.53, 8.71, 4.69], [4.79, 0.89, 5.66], [5.11, 6.38, 10.16], [8.14, 5.3, 1.48]], "Y": [[6.03, 6.38, 6.95], [10.44, 6.22, 10.28], [3.79, 3.27, 7.25], [7.89, 1.72, 3.66], [5.5, 2.87, 1.56], [1.53, 0.17, 4.1], [9.74, 9.04, 2.29], [1.27, 0.32, 7.56], [3.4, 0.72, 10.52]]}}, "density": {"method": "The volume that VASP's r²SCAN+rVV10 gave after the learned potential's quench.", "known_error": "It was 4% from the measured density (root mean square) in 45 oxide glasses and dense films.", "g_per_cm3": 4.37}, "thermal_conductivity": {"method": "Calculated by the harmonic theory of Allen and Feldman, in r²SCAN+rVV10 without spin, by our plane-wave PAW DFT code. That relaxed the cell's atoms again at its volume, to 0.003 eV/Å, and found its force constants by perturbation theory, at 500 eV and Γ. They were interpolated to 4×4×4 wavevectors, with the long-ranged forces of the Born charges. A mode's diffusivity sums its couplings to the others by the heat flux, and we gave that sum's delta function a Gaussian's standard deviation of 1.3 meV, which is four spacings of the lower half of the modes. The modes have Bose–Einstein statistics, and the structure is frozen at every temperature. Anharmonicity, the long free paths of sound waves, any electrons' heat and a film's interfaces are left out.", "known_error": "It usually reads low, and it failed its check on films. For about 55 bulk oxide glasses at room temperature, it gave a median 0.8 of the measured value, and 0.65 to 1.1 for eight in ten. About a quarter of those were measured as diffusivities, which we multiplied by our own heat capacities. For 19 oxide and nitride films the median was 0.8 too, but that range was 0.5 to 1.6, and it predicted the changes between one laboratory's films no better than assuming none. In–Zn and In–Ga–Zn oxides read 0.45 to 0.75, and no oxide of Hf or Zr could be checked. Other temperatures are nearly unchecked, and the cold values can be much lower still, as Si₃N₄'s was at 100 K.", "at_300_k_w_per_m_k": 0.9, "along_x_y_and_z_at_300_k_w_per_m_k": [0.907, 0.91, 0.882], "by_temperature_w_per_m_k": {"100 K": 0.413, "150 K": 0.594, "200 K": 0.729, "250 K": 0.828, "300 K": 0.9, "400 K": 0.993, "500 K": 1.05, "600 K": 1.08}}, "dielectric_response": {"method": "Perturbation theory in r²SCAN+rVV10 by our DFT code, on a shifted 2×2×2 mesh, with the ions' part from the harmonic modes at Γ. One soft mode can dominate that part in a cell.", "known_error": "These weren't themselves checked against measurements. In 356 oxide cells both constants were a median 2% above those of a method in VASP, whose static constant erred by about 25% against measured oxides. That one was 1.6 to 1.8 times too high for five of nine films with much La or Zr, and only 0.4 to 0.6 of the four highest measured constants, those of Nb₂O₅, SrTa₂O₆, LaLuO₃ and a bismuth borate.", "electronic_dielectric_constant": 3.17, "static_dielectric_constant": 11.2, "mean_born_charges_e": {"Al": 2.82, "Hf": 4.61, "O": -1.99, "Si": 3.24, "Y": 3.69}}, "run_times": ["r²SCAN+rVV10 relaxation, perturbation theory with a field and Allen–Feldman sums in our DFT code (101 atoms): 497 s on 16 vCPUs (AMD EPYC)."]}